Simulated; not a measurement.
{"formula": "La2Ti2O7", "space_group": "Cmc2_1", "property": "band gap under pressure", "method": {"name": "r²SCAN, from cells of slightly less and more volume with the shape and atoms relaxed, at 0 K", "program": "dft", "known_error": "In our tests of r²SCAN on nine mostly stiff crystals without moments, the gap's dE/d ln V was on average 1.0 eV from the measured one and its dE/dP 7 meV per GPa, though a soft crystal's error per GPa can be many times that."}, "notes": ["The remaining notes are on the crystal's structure and ground state.", "A real form can lie above another if it is made at high pressure or temperature. DFT can also misrank two forms, as r²SCAN puts rutile above anatase, and hcp Co above bcc.", "In a wide-gap oxide of Ti, V, Nb, Ta, Mo or W, the gap in r²SCAN is typically 0 to 15% below the measured edge of absorption, by our tests."], "caution": "Some of these results are doubtful; see the notes after them.", "values": {"gap_slope_with_pressure_meV_per_GPa": null, "gap_slope_with_log_volume_eV": null, "least_direct_gap_slope_with_log_volume_eV": 3.41, "hydrostatic_bulk_modulus_GPa": 132}, "structure": {"cell": {"a": 3.907, "b": 25.595, "c": 5.585}, "sites": [["La", "4a", 0, 0.0524, 0], ["La", "4a", 0, 0.2021, 0.4172], ["Ti", "4a", 0, 0.337, 0.4585], ["Ti", "4a", 0, 0.4391, 0.9979], ["O", "4a", 0, 0.0497, 0.5286], ["O", "4a", 0, 0.1535, 1.0008], ["O", "4a", 0, 0.2805, 0.6737], ["O", "4a", 0, 0.2977, 0.1939], ["O", "4a", 0, 0.3829, 0.8103], ["O", "4a", 0, 0.4078, 0.3178], ["O", "4a", 0, 0.4889, 0.7387]], "relaxed_in": "r²SCAN", "starting_structure": "a measured one from the Crystallography Open Database"}, "ground_state": {"method": "r²SCAN", "program": "dft", "energy_above_hull_meV_per_atom": 6, "band_gap_eV": 3.3, "magnetic_order": "none"}, "notes_on_the_results": {"notes": ["With 2% less and more volume (steps of 0.02 in ln V), and the shape and atoms relaxed, the pressure changes by +2.82 and −2.47 GPa, which is a bulk modulus of 132 GPa. Each 1% of volume changes a by 0.03%, b by 0.45% and c by 0.52%.", "The r²SCAN gap changes by −40 meV when squeezed and by +50 meV when stretched. Those make no single slope. The squeezed side alone gives a dE/d ln V of 2.00 eV and the stretched side 2.48, and neither counts as a result.", "The least direct gap changes by −70 meV when squeezed and by +67 meV when stretched, so its dE/d ln V is 3.41 eV and its dE/dP is −25.7 meV per GPa.", "The remaining notes are on the crystal's structure and ground state.", "The crystal lies 6 meV per atom above another structure of this formula, a measured one (COD 1001022) in space group P2_1."]}, "run_times": {"this_property": ["r²SCAN relaxation in a fixed cell, 8 runs (22 atoms, 160 k-points): from 45 s (5 steps) to 4.8 min (11 steps) on 16 vCPUs (AMD EPYC), summing to 15 min.", "r²SCAN single point with band energies, 3 runs (22 atoms, 40 k-points, bands at 36 k-points): 8 to 12 s each on 16 vCPUs (AMD EPYC), summing to 29 s.", "Together these used 4.2 vCPU-hours."]}}